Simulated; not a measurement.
{"formula": "As5Se8", "space_group": "F-43m", "property": "Bader charges", "method": {"name": "r²SCAN+rVV10, with Bader's analysis of the density", "program": "our DFT code", "known_error": "In our tests on over 100 crystals, our DFT code's and VASP's mean charges of an element differed by 0.01 e in the median, and by about 0.3 e at most, in perchlorates, where our DFT code's match a calculation with all the electrons."}, "notes": ["Sites are numbered by element in the order of the structure's list, and are given only where an element's atoms differ by 0.05 e or more.", "A Bader charge is not an oxidation state: in a salt it's usually smaller, and in an alloy it also counts how the atoms share the space.", "Our own script averages the atoms' charges, and gives any maximum of the density on a bond between two like atoms of a non-metal or metalloid to those atoms.", "Electrons between the atoms, as in an electride, count as an atom's unless the density has a maximum there."], "values": {"mean_charges_e": {"As": 0.63, "Se": -0.4}, "charges_of_unlike_sites_e": {"Se1": -0.43, "Se2": -0.36}, "mean_basin_volumes_Å3": {"As": 18.2, "Se": 30.5}}, "structure": {"cell": {"a": 11.023}, "sites": [["As", "4a", 0, 0, 0], ["As", "16e", 0.3859, 0.3859, 0.3859], ["Se", "16e", 0.1272, 0.1272, 0.1272], ["Se", "16e", 0.619, 0.619, 0.619]], "relaxed_in": "r²SCAN+rVV10", "starting_structure": "a calculated one from the Alexandria database"}, "ground_state": {"method": "r²SCAN+rVV10", "program": "our DFT code", "energy_above_hull_meV_per_atom": 92, "magnetic_order": "none"}, "run_times": {"this_property": ["Our DFT code, r²SCAN+rVV10 single point with Bader charges (13 atoms, 7×7×7 k-mesh): 46 s on 4 vCPUs (AMD EPYC)."]}}